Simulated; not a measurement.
{"formula": "Ba3Zn2Ge2", "space_group": "C2/m", "property": "optical response and colour of a metal", "method": {"name": "r²SCAN", "program": "dft", "known_error": "In our tests on 21 metals, its reflectance near 633 nm missed the measured one by 4 percentage points in the median, but by 19 to 28 in copper, TiN and AuAl₂, and in an earlier test by 38 in VN."}, "notes": ["The spectrum is that of independent particles, without local fields or spin–orbit coupling. The free electrons' damping isn't calculated, but taken as 0.1 eV. The transitions between bands are smeared by 0.1 eV, and their lifetimes, which would smooth peaks and dips, are left out.", "A reflectance is a flat surface's at normal incidence, and the colour is that of its mirror reflection in daylight. They and ε are means over polarisations. The film is free-standing and has that mean ε, and the sunlight is AM1.5G. The sphere is far smaller than the wavelength, and a value for a range is a mean over photon energy. The dip is the lowest clear local minimum from 390 to 750 nm, and its place is only rough.", "The lowest plasmon is taken as the first energy at which ε₁ rises through zero with an ε₂ under 2, or under 5 if that zero is sharp. The strongest peak of energy loss can lie far higher. Over 8 eV ε₁ often grazes zero, so the plasmon can be many eV wide, and another zero could have counted. Its energy hasn't been tested against measurement."], "values": {"unscreened_plasma_energy_of_free_electrons_eV": 2.01, "least_unscreened_plasma_energy_over_polarisations_eV": 1.49, "polarisation_of_plasmon_and_onset": "in the direction in which the crystal conducts best", "lowest_plasmon_eV": 9.93, "interband_onset_eV": null, "reflectance_percent": {"450 nm": 39, "550 nm": 43, "633 nm": 43, "650 nm": 43}, "permittivity_at_633_nm": {"ε1": 4.9, "ε2": 13}, "dip_in_reflectance": {"wavelength_nm": 440, "reflectance_percent": 39}, "interband_ε2": {"0.5 eV": 26, "0.75 eV": 20, "1 eV": 15, "1.25 eV": 13, "1.5 eV": 15, "2 eV": 14, "3 eV": 12, "5 eV": 5.8}, "colour_CIELAB": {"L*": 72, "a*": -2, "b*": 4, "C*": 4}, "sunlight_absorbed_by_an_opaque_piece_percent": 56, "daylight_through_a_10_nm_film_percent": 34, "width_of_hyperbolic_range_eV": 0.0, "absorption_of_a_small_sphere_in_water_um2_per_um3": {"400 to 700 nm": 17, "700 to 1350 nm": 6.7}, "mean_interband_ε2_from_800_to_2500_nm": 17}, "structure": {"cell": {"a": 12.253, "b": 4.939, "c": 7.824, "beta": 112.59}, "sites": [["Ba", "2a", 0, 0, 0], ["Ba", "4i", 0.1735, 0, 0.6206], ["Zn", "4i", 0.305, 0, 0.0771], ["Ge", "4i", 0.4852, 0, 0.6593]], "relaxed_in": "r²SCAN", "starting_structure": "a calculated one from the Alexandria database"}, "ground_state": {"method": "r²SCAN", "program": "dft", "energy_above_hull_meV_per_atom": 88, "magnetic_order": "none"}, "notes_on_the_results": {"notes": ["The free electrons' plasma energy is 2.01 eV (2.4 at 47° from c, 2.1 along b and 1.5 at 24° from a). The plasmon is given for light polarised in the direction in which the crystal conducts best. That polarisation's ε₁ first rises through zero at 1.07 eV, but with an ε₂ of 17 that is too damped to count as a plasmon. The lowest zero that is sharp, or has little loss, is the plasmon at 9.93 eV.", "For light polarised in the direction in which the crystal conducts best, the ε₂ of the transitions between bands is already over 1 at 0.3 eV, the lowest energy that is looked at, so no onset is given. A clear window, in which it stays under 1 just above the plasmon, is looked for only where the plasmon lies under 5 eV.", "At 633 nm, by axis, ε is 2.8 + 10i along b, 2.8 + 17i at 39° from c and 9.3 + 13i at 16° from a. Depending on the polarisation, the reflectance runs from 38 to 49%, a contrast of 11 points.", "The absorption of a small sphere of it in water has no strong, clear peak between 0.5 and 5 eV, but rises to 88 μm² per μm³ by 5 eV. The sphere's plasmon needs ε₁ near −3.5 and a small ε₂.", "From 3.15 eV to 4.12 eV, ε₁ is negative for one polarisation and positive for another, and that is the widest of several such stretches. But to count as hyperbolic it has to be larger in size than ε₂ in both, and no such range is 0.05 eV wide. Within that stretch it comes nearest at 3.68 eV, where ε is −4.4 + 6.3i at 48° from a and 1.8 + 8.6i at 26° from c."]}, "run_times": {"this_property": ["r²SCAN single point with independent-particle optics (7 atoms, 288 k-points, 116 bands, k·p interpolation between the k-points): 98 s on 4 vCPUs (AMD EPYC)."]}}